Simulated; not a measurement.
{"formula": "TiTa2NbC4", "space_group": "P2/m", "property": "electric field gradients and quadrupole couplings", "method": {"name": "r²SCAN", "program": "dft", "known_error": "In our tests on 74 crystals, 83 quadrupole couplings of various elements lay typically 10% from the measured ones, and within 25% four times in five, though small ones can be far off."}, "notes": ["The gradients are for atoms at rest. Vzz is the tensor's principal value of largest size. A coupling is the size of eQVzz/h, for the isotope's tabulated quadrupole moment Q (Stone, IAEA, INDC(NDS)-0833, 2021). A site's number counts its element's sites in the structure's order.", "Spin–orbit coupling is left out, which can move the gradients at and beside Ta. In our tests it moved some heavy elements' by next to nothing, and Bi's in Bi₂Se₃ by over half."], "caution": "Some of these results are doubtful; see the notes after them.", "values": {"sites": {"Ti": {"Vzz_1e21_V_per_m2": -0.29, "asymmetry": 0.95, "isotope": "49Ti", "quadrupole_coupling_size_MHz": 1.71, "highest_NQR_line_MHz": 0.331}, "Ta1": {"Vzz_1e21_V_per_m2": -2.22, "asymmetry": 0.77, "isotope": "181Ta", "quadrupole_coupling_size_MHz": 170, "highest_NQR_line_MHz": 34.2}, "Ta2": {"Vzz_1e21_V_per_m2": -1.45, "asymmetry": 0.32, "isotope": "181Ta", "quadrupole_coupling_size_MHz": 112, "highest_NQR_line_MHz": 23.7}, "Nb": {"Vzz_1e21_V_per_m2": -1.06, "asymmetry": 0.31, "Vzz_axis": "along c", "isotope": "93Nb", "quadrupole_coupling_size_MHz": 8.23, "highest_NQR_line_MHz": 1.36}, "C1": {"Vzz_1e21_V_per_m2": 0.2, "asymmetry": 0.06}, "C2": {"Vzz_1e21_V_per_m2": -0.25, "asymmetry": 0.21}}}, "structure": {"cell": {"a": 5.431, "b": 3.137, "c": 5.437, "beta": 109.4}, "sites": [["Ti", "1a", 0, 0, 0], ["Ta", "1e", 0.5, 0.5, 0], ["Ta", "1g", 0.5, 0, 0.5], ["Nb", "1f", 0, 0.5, 0.5], ["C", "2m", 0.2513, 0, 0.7537], ["C", "2n", 0.2493, 0.5, 0.2469]], "relaxed_in": "r²SCAN", "starting_structure": "a calculated one from the Alexandria database"}, "ground_state": {"method": "r²SCAN", "program": "dft", "energy_above_hull_meV_per_atom": 10, "magnetic_order": "none"}, "notes_on_the_results": {"notes": ["At Nb, a coarser mesh of k-points changes the gradient by 9%.", "By Löwdin's projections, Nb's d orbitals hold 3.93 electrons, and dxy + dx²−y² − (dxz + dyz)/2 − dz² is −0.02, with z along the axis of Vzz. These counts move charge from anions to cations, so they compare only between sites with like neighbours, and to about 0.03 electron. A positive imbalance makes Vzz more positive, but uneven p orbitals, which aren't counted, often outweigh it.", "At Ti, Ta1, Ta2, C1 and C2, a coarser mesh of k-points may change the gradient by up to a quarter, or by 0.04 × 10²¹ V/m² where it is small.", "Where the asymmetry is near 1, Vzz's sign and axis say little."]}, "run_times": {"this_property": ["r²SCAN single point with electric field gradients, 2 runs (8 atoms): 12 s (2,000 k-points) and 21 s (4,290 k-points) on 16 vCPUs (AMD EPYC).", "r²SCAN single point (8 atoms, 960 k-points): 9 s on 16 vCPUs (AMD EPYC).", "Together these used 11 vCPU-minutes."]}}